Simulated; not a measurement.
{"formula": "MgZr2Rh4Zn", "space_group": "R-3m", "property": "plasma frequency and Fermi velocity", "method": {"name": "r²SCAN", "program": "The DFT code and BoltzTraP2 26.3.1", "known_error": "In our tests on 28 metals, its plasma frequencies missed the measured ones by 13% in the median and were mostly too high, most of all in the magnets Fe and FeSn, at 1.7 and 2.6 times the measured."}, "notes": ["BoltzTraP2 interpolated the bands from 1248 irreducible k-points. The sums over the Fermi surface are at 300 K, without spin–orbit coupling. The plasma frequency is Drude's, unscreened. All electrons are taken to have one mean free path λ, which isn't calculated. Correlations that make electrons heavier are left out."], "structure": {"cell": {"a": 4.463, "c": 21.871}, "sites": [["Mg", "3a", 0, 0, 0], ["Zr", "6c", 0, 0, 0.2482], ["Rh", "6c", 0, 0, 0.1252], ["Rh", "6c", 0, 0, 0.3753], ["Zn", "3b", 0, 0, 0.5]], "relaxed_in": "r²SCAN", "starting_structure": "a calculated one from the Alexandria database"}, "values": {"plasma_frequency_eV": 3.13, "rms_fermi_velocity_1e5_m_per_s": 5.15, "resistivity_times_mean_free_path_1e-16_ohm_m2": 27.9, "lowest_plasma_frequency_eV": 3.12, "highest_plasma_frequency_eV": 3.14, "resistivity_times_mean_free_path_along_best_axis_1e-16_ohm_m2": 27.8, "resistivity_times_mean_free_path_along_worst_axis_1e-16_ohm_m2": 28.0}, "ground_state": {"method": "r²SCAN", "program": "dft", "energy_above_hull_meV_per_atom": 3, "magnetic_order": "none"}, "notes_on_the_results": {"notes": ["The plasma frequency is 3.12 eV in the ab plane and 3.14 along c, with a root mean square of 3.13. On their own k-mesh, these sums have 0.22 states per eV and atom at the Fermi level.", "The resistivity times λ is 28.0 × 10⁻¹⁶ Ω m² in the ab plane and 27.8 along c, with a harmonic mean of 27.9."]}, "run_times": {"this_property": ["r²SCAN single point with band energies, 2 runs (8 atoms, 392 k-points): 18 s (bands at 88 k-points) and 20 s (bands at 169 k-points) on 4 vCPUs (AMD EPYC).", "r²SCAN single point with band energies, 5 runs (8 atoms, 392 k-points): from 9 s (bands at 320 k-points) to 20 s (bands at 1,248 k-points) on 16 vCPUs (AMD EPYC), summing to 66 s.", "BoltzTraP2, band interpolation and Boltzmann transport, 4 runs (8 atoms, 3 bands): from 5 s (88 irreducible k-points) to 14 s (1,248 irreducible k-points) on 4 vCPUs (AMD EPYC), summing to 32 s.", "Together these used 22 vCPU-minutes."]}}